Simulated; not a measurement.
{"formula": "Y4CoCu3", "space_group": "P4/mmm", "property": "magnetic moments under pressure", "method": {"name": "r²SCAN, from cells of slightly less and more volume with the shape and atoms relaxed, at 0 K", "program": "dft", "known_error": "In our tests of r²SCAN on three strongly magnetic metals, the net moment's fall with pressure was within 12% of the measured one in two of them, but three times too small in YFe₂, and in 29 crystals whose d ln m/d ln V was 1 or more, another meta-GGA found no magnetic order in half, and typically differed by a factor of two in the rest."}, "notes": ["The remaining notes are on the crystal's structure and ground state.", "r²SCAN puts the magnetic metals Cr, Fe and Co too low in energy beside many of their compounds, so one that has been made can seem unstable, most of all where that element is among its competing phases.", "r²SCAN can give a metal moments that are too large, or that the real one lacks, and can choose the wrong order."], "caution": "The crystal's structure or ground state is in some doubt; see the notes after the results.", "structure": {"cell": {"a": 3.444, "c": 13.824}, "sites": [["Y", "2g", 0, 0, 0.1199], ["Y", "2g", 0, 0, 0.3744], ["Co", "1c", 0.5, 0.5, 0], ["Cu", "1d", 0.5, 0.5, 0.5], ["Cu", "2h", 0.5, 0.5, 0.2477]], "relaxed_in": "r²SCAN", "starting_structure": "a guess, made by putting other elements into a known structure and scaling its cell"}, "values": {"log_moment_slope_with_log_volume": 1.04, "hydrostatic_bulk_modulus_GPa": 73.8}, "ground_state": {"method": "r²SCAN", "program": "dft", "energy_above_hull_meV_per_atom": 21, "magnetic_order": "ferromagnetic", "kind_of_order_is_decided_in_this_method": false}, "notes_on_the_results": {"notes": ["With 2% less and more volume (steps of 0.02 in ln V), and the shape and atoms relaxed, in the same magnetic order, the pressure changes by +1.54 and −1.42 GPa, which is a bulk modulus of 73.8 GPa. Each 1% of volume changes a by 0.34% and c by 0.33%.", "The integral of the spin density's size, which is 0.33 μB per atom, changes by −2.16% when squeezed and by +2.01% when stretched, so d ln m/d ln V is 1.04. The net moment changes by −0.012 and +0.014 μB per formula unit.", "The remaining notes are on the crystal's structure and ground state.", "The magnetic order is undecided, since the lowest states are too close to rank with confidence."]}, "run_times": {"this_property": ["r²SCAN relaxation in a fixed cell, 5 runs (8 atoms, 588 k-points, spin-polarised): from 22 s to 50 s (both of those: 1 step) on 16 vCPUs (Intel Xeon), summing to 2.6 min."]}}